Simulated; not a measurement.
{"formula": "HfZrSi4", "space_group": "Amm2", "property": "electric field gradients and quadrupole couplings", "method": {"name": "r²SCAN", "program": "dft", "known_error": "In our tests on 74 crystals, 83 quadrupole couplings of various elements lay typically 10% from the measured ones, and within 25% four times in five, though small ones can be far off."}, "notes": ["The gradients are for atoms at rest. Vzz is the tensor's principal value of largest size. A coupling is the size of eQVzz/h, for the isotope's tabulated quadrupole moment Q (Stone, IAEA, INDC(NDS)-0833, 2021). A site's number counts its element's sites in the structure's order.", "Spin–orbit coupling is left out, which can move the gradients at and beside Hf. In our tests it moved some heavy elements' by next to nothing, and Bi's in Bi₂Se₃ by over half."], "caution": "Some of these results are doubtful; see the notes after them.", "structure": {"cell": {"a": 3.654, "b": 3.671, "c": 14.731}, "sites": [["Hf", "2a", 0, 0, 0], ["Zr", "2b", 0.5, 0, 0.2117], ["Si", "2a", 0, 0, 0.3573], ["Si", "2a", 0, 0, 0.6562], ["Si", "2b", 0.5, 0, 0.5515], ["Si", "2b", 0.5, 0, 0.8568]], "relaxed_in": "r²SCAN", "starting_structure": "a calculated one from the Open Quantum Materials Database"}, "values": {"sites": {"Hf": {"Vzz_1e21_V_per_m2": 2.22, "asymmetry": 0.01, "Vzz_axis": "along b", "isotope": "177Hf", "quadrupole_coupling_size_MHz": 181, "highest_NQR_line_MHz": 38.7}, "Zr": {"Vzz_1e21_V_per_m2": -1.11, "asymmetry": 0.06, "isotope": "91Zr", "quadrupole_coupling_size_MHz": 4.72, "highest_NQR_line_MHz": 1.42}, "Si1": {"Vzz_1e21_V_per_m2": -4.25, "asymmetry": 0.0}, "Si2": {"Vzz_1e21_V_per_m2": 3.46, "asymmetry": 0.5}, "Si3": {"Vzz_1e21_V_per_m2": 3.93, "asymmetry": 0.48}, "Si4": {"Vzz_1e21_V_per_m2": -4.27, "asymmetry": 0.12}}}, "ground_state": {"method": "r²SCAN", "program": "dft", "energy_above_hull_meV_per_atom": 4, "magnetic_order": "none"}, "notes_on_the_results": {"notes": ["At Zr, Si1, Si2, Si3 and Si4, a coarser mesh of k-points may change the gradient by up to a quarter, or by 0.04 × 10²¹ V/m² where it is small."]}, "run_times": {"this_property": ["r²SCAN single point with electric field gradients (6 atoms, 3,840 k-points): 20 s on 16 vCPUs (AMD EPYC).", "r²SCAN single point with electric field gradients (6 atoms, 1,728 k-points): 31 s on 4 vCPUs (AMD EPYC).", "Together these used 7.4 vCPU-minutes."]}}